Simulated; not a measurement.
{"formula": "La2RhCu3Sn4", "space_group": "P-4m2", "property": "Bader charges", "method": {"name": "r²SCAN, with Bader's analysis of the density", "program": "our DFT code", "known_error": "In our tests on over 100 crystals, our DFT code's and VASP's mean charges of an element differed by 0.01 e in the median, and by about 0.3 e at most, in perchlorates, where our DFT code's match a calculation with all the electrons."}, "notes": ["Sites are numbered by element in the order of the structure's list, and are given only where an element's atoms differ by 0.05 e or more.", "A Bader charge is not an oxidation state: in a salt it's usually smaller, and in an alloy it also counts how the atoms share the space.", "Our own script averages the atoms' charges, and gives any maximum of the density on a bond between two like atoms of a non-metal or metalloid to those atoms.", "Electrons between the atoms, as in an electride, count as an atom's unless the density has a maximum there.", "The values leave out spin–orbit coupling."], "values": {"mean_charges_e": {"La": 1.54, "Rh": -0.98, "Cu": -0.43, "Sn": -0.2}, "charges_of_unlike_sites_e": {"Cu1": -0.3, "Cu2": -0.49}, "mean_basin_volumes_Å3": {"La": 23.3, "Rh": 22.1, "Cu": 17.0, "Sn": 24.2}}, "structure": {"cell": {"a": 4.523, "c": 10.576}, "sites": [["La", "2g", 0, 0.5, 0.2397], ["Rh", "1a", 0, 0, 0], ["Cu", "1b", 0.5, 0.5, 0], ["Cu", "2g", 0, 0.5, 0.6324], ["Sn", "1c", 0.5, 0.5, 0.5], ["Sn", "1d", 0, 0, 0.5], ["Sn", "2g", 0, 0.5, 0.8741]], "relaxed_in": "r²SCAN", "starting_structure": "a calculated one from the Alexandria database"}, "ground_state": {"method": "r²SCAN", "program": "our DFT code", "energy_above_hull_meV_per_atom": 37, "magnetic_order": "none"}, "run_times": {"this_property": ["Our DFT code, r²SCAN single point with Bader charges (10 atoms, 384 k-points): 51 s on 4 vCPUs (AMD EPYC)."]}}